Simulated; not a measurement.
{"formula": "ErPdP", "space_group": "Pnma", "property": "phonon-limited electrical resistivity", "method": {"name": "An attempt at harmonic phonons and their coupling to the electrons by linear response in r²SCAN, without spin–orbit coupling, and then at the Boltzmann equation, whose result our own script scales to the converged plasma energy", "program": "our DFT code", "known_error": "In our tests it gave 0.35 to 1.6 times the measured resistivities of 37 compounds, and typically 0.85 times, but no crystal in those tests has 4f moments. Those runs had passed the checks that this one failed."}, "notes": ["Our DFT code relaxed the crystal again in r²SCAN, where its volume is the same. Linear response gave its harmonic phonons and their coupling to the electrons, on a mesh that stands for a supercell 13 Å wide. The electrons' smearing of 0.4 eV, with which the phonons were calculated, can hide a weak charge-density wave. For the sums over the Fermi surface, the phonons and their coupling were interpolated onto a much denser mesh.", "The 4f moments of Er, which would scatter the carriers too, are left out.", "The remaining notes are on the crystal's structure and ground state.", "Er is calculated as trivalent, with its 4f electrons held in the core, so their moment and levels are left out. Its PAW file is pslibrary's, regenerated with an added f projector that was set by agreement with VASP."], "caution": "Some of these results are doubtful; see the notes after them.", "values": {"resistivity_300K_microohm_cm": null}, "structure": {"cell": {"a": 6.867, "b": 3.965, "c": 7.685}, "sites": [["Er", "4c", 0.032, 0.25, 0.1887], ["Pd", "4c", 0.1484, 0.25, 0.5616], ["P", "4c", 0.2475, 0.25, 0.8773]], "relaxed_in": "r²SCAN", "starting_structure": "a calculated one from the Materials Project"}, "ground_state": {"method": "r²SCAN", "program": "our DFT code", "energy_above_hull_meV_per_atom": 0, "magnetic_order_without_4f_moments": "none"}, "notes_on_the_results": {"notes": ["No value is given. It is a semimetal or a poor metal, with a plasma energy of 0.4 eV in r²SCAN, whose few carriers depend too much on the functional and the mesh. There were 2 runs, in which the phonons' mesh, the k-points and the Fermi surface's mesh stood for supercells of the following widths. At 11, 33 and 88 Å, the run couldn't be completed. At 13, 39 and 104 Å, the plasma energy was too low, and λ was 0.019.", "Its Fermi surface has features that are too fine for the mesh. The run's numbers follow all the same. They may be far off.", "By the Boltzmann equation, phonons give a perfect crystal 147 μΩ cm at 300 K, as the inverse of its mean conductivity. It is 768 along a, 68.5 along b and 221 along c.", "Carriers, in r²SCAN: a plasma energy of 0.40 eV, 0.01 states per eV per atom at the Fermi level, and a root mean square speed of 0.37 × 10⁶ m/s. The plasma energy is a root mean square over directions. It is 0.192 along a, 0.552 along b and 0.365 along c. The density of states is averaged over much less than 0.1 eV, and a mean over that range differs from it.", "Scattering: λ = 0.02, and λ_tr = 0.02 with each collision counted by how much it turns the current. Half of λ_tr comes from phonons under 17.7 meV. The lifetime, by Drude's formula, is 210 fs.", "In μΩ cm, the resistivity is 1207 λ_tr over the square of the plasma energy in eV, times 0.93 for how fully 300 K excites the phonons, and times 0.97 for the rest: the current favours the states that scatter least, and the bands change within kT of the Fermi level. With only the temperature and the phonons' excitation changed, as in Ziman's formula, it rises by 0.381% per K at 300 K, and falls to 19.5 μΩ cm at 77 K, where that formula errs high. Half of the resistivity at 77 K comes from phonons under 12.2 meV.", "The mean free path, weighted by the current, is 74.0 nm. A square wire 8 nm wide along b, the best of three directions at right angles, would have 321 μΩ cm, if its walls scatter every electron diffusely. Wires in other directions may differ: in our two tests on cubic metals, they gave up to 7% more in NiAl, and about twice as much in ReO₃.", "By Drude's formula, the resistivity is scaled from the plasma energy on the Fermi surface's mesh to the converged one. The mean free path isn't scaled, and its change with the mesh isn't given. With an eighth of the points on the mesh for the Fermi surface, the resistivity comes out 86% higher, and changes by up to 97% along single directions, and the wire's differs by 9%. That is usually mostly the coarser mesh's own error, and no error bar. The density of states on the mesh for the Fermi surface is 50% above the converged one, so λ is probably about as much too high. The figure that is given for the states at the Fermi level is the converged one, and not the mesh's. These numbers are from the run at 13, 39 and 104 Å. At q = (0, 0, 0.5), q = (0, 0.5, 0.5), q = (0.5, 0, 0) and q = (0.5, 0.5, 0) in the reciprocal axes of the cell that is given, where a distortion would double the primitive cell, the phonons are merely interpolated, so an instability there could be missed. The usual correction of the interpolated phonons, from a finer mesh of k-points, couldn't be had, so they are interpolated plainly, which can put λ a fifth or more off.", "The remaining notes are on the crystal's structure and ground state.", "Learned potentials relaxed some other structures of this formula and put them higher, and DFT didn't calculate them, so one may still be lower.", "The ground state's bands, in r²SCAN, touch or overlap only slightly, and that functional can close a real gap."]}, "run_times": {"this_property": ["Our DFT code, r²SCAN single point, 2 runs (12 atoms): 12 s (54 k-points) and 21 s (192 k-points) on 4 vCPUs (Intel Xeon).", "Our DFT code, r²SCAN single point (12 atoms, 450 k-points): 15 s on 16 vCPUs (Intel Xeon).", "Our DFT code, r²SCAN relaxation (12 atoms, 90 k-points, 3 steps): 28 s on 4 vCPUs (Intel Xeon).", "Our DFT code, r²SCAN DFPT electron–phonon coupling with its ground state, Boltzmann resistivity and Eliashberg equations, stopped by an error (12 atoms, 216 k-points, 8-point q-mesh): 40 min on 60 vCPUs (Intel Xeon).", "Our DFT code, r²SCAN DFPT electron–phonon coupling with its ground state, Boltzmann resistivity and Eliashberg equations (12 atoms, 216 k-points, 8-point q-mesh, 4,096-point fine k- and q-mesh): 61 min on 60 vCPUs (Intel Xeon).", "Together these used 101 vCPU-hours."]}}